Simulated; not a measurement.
{"formula": "K2ZnH4", "space_group": "Pnma", "property": "effective masses", "method": {"name": "r²SCAN without spin–orbit coupling or phonons, as the bare bands' conductivity masses, averaged over each edge's carriers at 300 K", "program": "The DFT code and BoltzTraP2 26.3.1", "known_error": "In our tests against HSE06 with spin–orbit coupling, r²SCAN's mean masses were 8% off for the electrons of 12 semiconductors and 13% off for the holes of nine, which were mostly too light."}, "notes": ["A carrier's mass is the harmonic mean over directions.", "The distance to the next band is the least at one k-point, among the states within 0.1 eV of the edge.", "Coordinates of k are in the reciprocal axes of the conventional cell.", "The remaining notes are on the crystal's structure and ground state.", "The gap in r²SCAN is typically 20 to 30% too narrow, by our tests."], "structure": {"cell": {"a": 7.74, "b": 5.769, "c": 10.156}, "sites": [["K", "4c", 0.0159, 0.25, 0.186], ["K", "4c", 0.3411, 0.25, 0.9064], ["Zn", "4c", 0.2621, 0.25, 0.5813], ["H", "4c", 0.194, 0.25, 0.4276], ["H", "4c", 0.4729, 0.25, 0.5906], ["H", "8d", 0.1842, 0.0181, 0.6534]], "relaxed_in": "r²SCAN", "starting_structure": "a calculated one from the Materials Project"}, "values": {"electron_mass_mₑ": 0.79, "electron_masses_by_direction_mₑ": {"along a": 0.6, "along b": 0.61, "along c": 1.9}, "electron_density_of_states_mass_mₑ": 1.6, "effective_density_of_conduction_states_at_300_K_per_cm3": 5.3e+19, "conduction_bottom_at": "near k = (0, 0.37, 0)", "distance_to_the_next_conduction_band_eV": 0.0, "hole_mass_mₑ": 2.2, "hole_masses_by_direction_mₑ": {"along a": 1.4, "along b": 2.6, "along c": 4.5}, "hole_density_of_states_mass_mₑ": 3.5, "effective_density_of_valence_states_at_300_K_per_cm3": 1.7e+20, "valence_top_at": "near k = (0, 0.2, 0)", "distance_to_the_next_valence_band_eV": 0.0}, "ground_state": {"method": "r²SCAN", "program": "dft", "energy_above_hull_meV_per_atom": 0, "magnetic_order": "none"}, "run_times": {"this_property": ["r²SCAN single point with band energies, 6 runs (28 atoms, 24 k-points): from 7 s (bands at 30 k-points) to 26 s (bands at 320 k-points) on 16 vCPUs (AMD EPYC), summing to 1.7 min.", "r²SCAN single point with band energies (28 atoms, 24 k-points, bands at 2 k-points): 8 s on 4 vCPUs (AMD EPYC).", "BoltzTraP2, band interpolation and Boltzmann transport (28 atoms, 12 bands, 588 irreducible k-points): 24 s on 4 vCPUs (AMD EPYC).", "Together these used 30 vCPU-minutes."]}}